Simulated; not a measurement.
{"formula": "BAs", "space_group": "F-43m", "property": "the band gap in LAK, TASK, mTASK or HLE17, semilocal stand-ins for a hybrid", "method": {"name": "a meta-GGA made for gaps, starting from the crystal as relaxed in r²SCAN", "program": "VASP 6.6.1", "settings": {"functional": "LAK"}, "run_in": "LAK", "in_general": "Each meta-GGA is self-consistent on the ground state's structure and magnetic order, without spin–orbit coupling. In our tests against measured gaps, mean errors for s–p semiconductors and wide-gap insulators were: TASK +0.1 and −0.5 eV, mTASK +0.4 and +0.5, LAK −0.2 and −2.4, HLE17 −0.3 and −1.7, and r²SCAN −0.6 and −2.5. All were low for oxides with empty d shells, and TASK averaged −0.7 in oxides and fluorides. VASP gives the levels, and our own scripts find the band edges. Any check in GPAW calls Libxc through a wrapper of our own for LAK and HLE17, and makes some of its PAW files afresh."}, "structure": {"cell": {"a": 4.784}, "sites": [["B", "4a", 0, 0, 0], ["As", "4c", 0.25, 0.25, 0.25]], "relaxed_in": "r²SCAN", "starting_structure": "a measured one from the Crystallography Open Database"}, "values": {"band_gap_in_LAK_in_eV": 1.72, "excess_of_the_least_direct_gap_over_the_band_gap_in_LAK_in_eV": 1.92}, "notes_on_the_results": {"notes": ["Band gap in LAK, by VASP, on the structure that r²SCAN gave: 1.72 eV, indirect, from Γ to a point near k = (0.78, 0, 0). The least direct gap is 3.64 eV, at Γ. Here k is in the reciprocal axes of the conventional cell.", "Band gap in r²SCAN itself, by our DFT code in the ground state: 1.38 eV, indirect, from Γ to a point near k = (0.78, 0, 0)."]}, "run_times": {"this_calculation": ["VASP, LAK ground state and band-edge search (2 atoms, 7×7×7 k-mesh): 20 s on 16 vCPUs (AMD EPYC)."]}}